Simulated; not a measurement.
{"series": "Loss of OSiMe3 from MMe2(OSiMe3) as a radical, in the gas", "what_changes": "the central atom, M", "about": "These values are gathered from the members' own records, and the series may have further members that aren't given here. A pair of members is compared in the methods that have both. The methods disagree on it if two put it in opposite orders, each by more than any stated margin, and it's otherwise too close to tell if one is within that margin. Signs are counted likewise. A percentage is null where the mean size is within the margin. Agreement between methods doesn't show that they're right.", "quantities": [{"quantity": "the reaction's enthalpy at 298 K, in kJ/mol", "methods_and_checks": ["Single points, in Gaussian bases, on PBE0-D3(BJ) structures, with shared vibrational and spin–orbit terms. CCSD(T) is in a triple-zeta basis, with MP2's correction to quadruple zeta. A member may never have been made. The check that follows covers only the members that are marked as within it. On 36 measured main-group bond enthalpies (nearly all to H, halogens or alkyls, and none of them to Ga or In), ωB97M-V is off by a mean of 10 kJ/mol (3.1%), and passes the marks that were set beforehand."], "members": [{"member": "BMe2(OSiMe3)", "ωB97M-V": 627.5, "PBE0-D3(BJ)": 601.8, "r²SCAN-D4": 588.1, "ωB97M(2)": 628.9, "CCSD(T)": 629.6}, {"member": "AlMe2(OSiMe3)", "ωB97M-V": 574.5, "PBE0-D3(BJ)": 542.0, "r²SCAN-D4": 541.6, "ωB97M(2)": 573.9, "CCSD(T)": 578.2}, {"member": "GaMe2(OSiMe3)", "ωB97M-V": 469.1, "PBE0-D3(BJ)": 453.7, "r²SCAN-D4": 449.7, "ωB97M(2)": 480.2, "CCSD(T)": 486.1}, {"member": "InMe2(OSiMe3)", "ωB97M-V": 410.5, "PBE0-D3(BJ)": 392.2, "r²SCAN-D4": 387.7, "ωB97M(2)": 418.5, "CCSD(T)": 421.3}, {"member": "PMe2(OSiMe3)", "ωB97M-V": 421.2, "PBE0-D3(BJ)": 398.8, "r²SCAN-D4": 388.5, "ωB97M(2)": 424.6, "CCSD(T)": 421.3}, {"member": "AsMe2(OSiMe3)", "ωB97M-V": 362.0, "PBE0-D3(BJ)": 350.1, "r²SCAN-D4": 342.9, "ωB97M(2)": 374.0, "CCSD(T)": 369.6}, {"member": "SbMe2(OSiMe3)", "ωB97M-V": 360.8, "PBE0-D3(BJ)": 348.5, "r²SCAN-D4": 343.7, "ωB97M(2)": 371.5, "CCSD(T)": 369.5}, {"member": "BiMe2(OSiMe3)", "ωB97M-V": 319.4, "PBE0-D3(BJ)": 310.0, "r²SCAN-D4": 306.4, "ωB97M(2)": 330.8, "CCSD(T)": 330.2}], "agreement": {"margin": 4.0, "all methods": {"on_each_member's_sign": {"agree": 8, "disagree": 0}, "on_each_pair's_order": {"agree": 26, "disagree": 0, "too_close_to_tell": 2}}, "PBE0-D3(BJ) against ωB97M-V": {"on_each_member's_sign": {"agree": 8, "disagree": 0}, "on_each_pair's_order": {"agree": 27, "disagree": 0, "too_close_to_tell": 1}, "mean_difference": -18.5, "mean_absolute_difference_as_percent_of_the_mean_size": 4.2, "mean_absolute_difference_in_changes_between_members_as_percent_of_their_mean_size": 7.4}, "r²SCAN-D4 against ωB97M-V": {"on_each_member's_sign": {"agree": 8, "disagree": 0}, "on_each_pair's_order": {"agree": 26, "disagree": 0, "too_close_to_tell": 2}, "mean_difference": -24.6, "mean_absolute_difference_as_percent_of_the_mean_size": 5.5, "mean_absolute_difference_in_changes_between_members_as_percent_of_their_mean_size": 8.7}, "ωB97M(2) against ωB97M-V": {"on_each_member's_sign": {"agree": 8, "disagree": 0}, "on_each_pair's_order": {"agree": 27, "disagree": 0, "too_close_to_tell": 1}, "mean_difference": 7.17, "mean_absolute_difference_as_percent_of_the_mean_size": 1.7, "mean_absolute_difference_in_changes_between_members_as_percent_of_their_mean_size": 4.6}, "CCSD(T) against ωB97M-V": {"on_each_member's_sign": {"agree": 8, "disagree": 0}, "on_each_pair's_order": {"agree": 26, "disagree": 0, "too_close_to_tell": 2}, "mean_difference": 7.6, "mean_absolute_difference_as_percent_of_the_mean_size": 1.7, "mean_absolute_difference_in_changes_between_members_as_percent_of_their_mean_size": 5.2}}}, {"quantity": "the length of the bond that breaks, in Å", "methods_and_checks": ["Relaxed in PBE0-D3(BJ), in the DFT code. On 33 measured gas-phase bond lengths, PBE0-D3(BJ) is off by a mean of 0.009 Å (0.5%), and passes the marks that were set beforehand."], "members": [{"member": "BMe2(OSiMe3)", "PBE0-D3(BJ)": 1.359}, {"member": "AlMe2(OSiMe3)", "PBE0-D3(BJ)": 1.691}, {"member": "GaMe2(OSiMe3)", "PBE0-D3(BJ)": 1.789}, {"member": "InMe2(OSiMe3)", "PBE0-D3(BJ)": 2.006}, {"member": "PMe2(OSiMe3)", "PBE0-D3(BJ)": 1.647}, {"member": "AsMe2(OSiMe3)", "PBE0-D3(BJ)": 1.798}, {"member": "SbMe2(OSiMe3)", "PBE0-D3(BJ)": 1.969}, {"member": "BiMe2(OSiMe3)", "PBE0-D3(BJ)": 2.076}]}]}